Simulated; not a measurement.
{"formula": "Pb4SeBr6", "space_group": "Imm2", "property": "electric field gradients and quadrupole couplings", "method": {"name": "r²SCAN+rVV10", "program": "dft", "known_error": "In our tests on 74 crystals, 83 quadrupole couplings of various elements lay typically 10% from the measured ones, and within 25% four times in five, though small ones can be far off."}, "notes": ["The gradients are for atoms at rest. Vzz is the tensor's principal value of largest size. A coupling is the size of eQVzz/h, for the isotope's tabulated quadrupole moment Q (Stone, IAEA, INDC(NDS)-0833, 2021). A site's number counts its element's sites in the structure's order.", "Spin–orbit coupling is left out, which can move the gradients at and beside Pb. In our tests it moved some heavy elements' by next to nothing, and Bi's in Bi₂Se₃ by over half.", "We haven't compared a gradient at Pb1, Pb2 and Pb3 with measurement, so the known error doesn't cover it.", "The remaining notes are on the crystal's structure and ground state.", "Without spin–orbit coupling, the gap in r²SCAN+rVV10 of a halide of Tl or Pb is typically about 10% too narrow.", "With spin–orbit coupling a gap in r²SCAN+rVV10 is usually too narrow, so it needn't be nearer the real one than the gap without."], "values": {"sites": {"Pb1": {"Vzz_1e21_V_per_m2": -35.3, "asymmetry": 0.06}, "Pb2": {"Vzz_1e21_V_per_m2": 32.4, "asymmetry": 0.2}, "Pb3": {"Vzz_1e21_V_per_m2": 13.9, "asymmetry": 0.15}, "Se": {"Vzz_1e21_V_per_m2": -21.2, "asymmetry": 0.36}, "Br1": {"Vzz_1e21_V_per_m2": -12.6, "asymmetry": 0.19, "Vzz_axis": "along c", "isotope": "79Br", "quadrupole_coupling_size_MHz": 93.9, "highest_NQR_line_MHz": 47.2}, "Br2": {"Vzz_1e21_V_per_m2": 5.91, "asymmetry": 0.27, "Vzz_axis": "at 61° to its shortest bond (to Pb)", "isotope": "79Br", "quadrupole_coupling_size_MHz": 44.1, "highest_NQR_line_MHz": 22.3}, "Br3": {"Vzz_1e21_V_per_m2": -12.5, "asymmetry": 0.2, "Vzz_axis": "at 79° to its shortest bond (to Pb)", "isotope": "79Br", "quadrupole_coupling_size_MHz": 93.0, "highest_NQR_line_MHz": 46.8}}}, "structure": {"cell": {"a": 4.332, "b": 15.765, "c": 9.859}, "sites": [["Pb", "2a", 0, 0, 0], ["Pb", "2b", 0, 0.5, 0.0315], ["Pb", "4d", 0, 0.2452, 0.7776], ["Se", "2a", 0, 0, 0.7147], ["Br", "4d", 0, 0.1189, 0.2949], ["Br", "4d", 0, 0.3102, 0.078], ["Br", "4d", 0, 0.3629, 0.4687]], "relaxed_in": "r²SCAN+rVV10", "starting_structure": "a calculated one from the Materials Project"}, "ground_state": {"method": "r²SCAN+rVV10", "program": "dft", "energy_above_hull_meV_per_atom": 28, "magnetic_order": "none"}, "notes_on_the_results": {"notes": ["By Löwdin's projections, Br1's p orbital along the axis of Vzz holds 1.89 electrons, and the two across it 1.77 each on average; Br2's p orbital along the axis of Vzz holds 1.74 electrons, and the two across it 1.80 each on average; Br3's p orbital along the axis of Vzz holds 1.88 electrons, and the two across it 1.76 each on average. These counts move charge from anions to cations, so they compare only between sites with like neighbours, and to about 0.03 electron. In our tests an imbalance of under 0.2 electron followed the gradient poorly."]}, "run_times": {"this_property": ["r²SCAN+rVV10 single point with electric field gradients (11 atoms, 135 k-points): 42 s on 4 vCPUs (AMD EPYC).", "r²SCAN+rVV10 single point (11 atoms, 135 k-points): 55 s on 4 vCPUs (AMD EPYC).", "Together these used 6.5 vCPU-minutes."]}}